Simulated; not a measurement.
{"reaction": "[Sr(NH₂OH)(H₂O)₇]²⁺ ⇌ [Sr(NH₂OH)(OH)(H₂O)₆]⁺ + H⁺", "what": "Loss of a proton from Sr(II) with 1 × hydroxylamine, at a net charge of +2", "ligand": {"name": "hydroxylamine", "as_a_neutral_molecule": "NH₂OH", "SMILES_without_its_movable_protons,_and_with_its_donors_numbered": "[NH2:1][O-:2]"}, "about": "An equilibrium in water at 25 °C and infinite dilution, of the sort that decides what wet etches, cleans and polishes dissolve and keep in solution. A complex here has one central atom, and is given in its lowest form found, with whatever number of bound waters that has. Ions and ligands are crossed to fill series, so many of these species would really precipitate, polymerise or react further, or form too slowly to be seen, and none of that is considered.", "series": ["Loss of a proton from M(II) with 1 × hydroxylamine, at a net charge of +2", "Loss of a proton from Sr(II) with 1 × L, at a net charge of +2", "Loss of a proton from Sr(II) with n × hydroxylamine, at a net charge of +2", "Loss of a proton from Sr(II) with 1 × hydroxylamine, at a net charge of q"], "method": {"solvent": "There are two models of the water, both inside a continuum. The fuller one gives each solute 12 explicit outer waters, beyond any that are bound to its centre. The other has no outer waters. The continuum has no hydrogen bonds, and hydrates small or highly charged ions too weakly, so without outer waters a reaction that neutralises charge is often too favourable by many powers of ten.", "structures": "The learned potential OrbMol-v2, with a cheap continuum and corrections from DFT, searched the number of bound waters, the donors, the protons' places, the shape and the conformation. The lowest forms were then relaxed in B3LYP-D4 by PySCF, in C-PCM water with SMD's radii, with def2-SVP on H to F, def2-TZVP on heavier atoms (less the main groups' f functions), and diffuse functions on N, chalcogens and halogens. They were ranked by their free energy in ωB97M-V, the main method, less 8 kJ/mol for each bound water, which is our estimate of its gain from outer waters. The lowest was given outer waters, as were any close second and any likely form with one or two more bound waters, which may last only among outer ones. The lowest of those was then taken, by that method and the potential's vibrations, or by DFT's own where those were in doubt. It's used in every method. The model with no outer waters uses the form from which that cluster was begun, which needn't be its own lowest. Except under its clusters, a species is described below as it is with no outer waters.", "outer_waters": "The learned potential searched about 250 arrangements of the outer waters on that form, and B3LYP-D4 relaxed the whole of the likeliest cluster in which the solute keeps its protons and ligands. Its vibrations are from one-sided differences of DFT's forces, less the potential's estimate of their anharmonic error. A solute X has the chemical potential of X(H₂O)₁₂, less that of (H₂O)₁₂ at a twelfth of the liquid's concentration. One minimum so stands for the liquid's many arrangements. Bound waters may come off as it relaxes, which leaves more than 12 outer ones, and those further ones are subtracted at water's own chemical potential. The solute's conformation isn't searched again among the waters, so it may keep an inner hydrogen bond that they would really open. A free ligand, or an ion with only water's ligands, usually has the mean of two or three independent searches. Any CCSD(T) value with outer waters is ωB97M-V's, plus what CCSD(T) changes in the reaction without them, in which each proton is for this counted as H₃O⁺ less H₂O. There is none if a species has another form among the waters.", "free_energies": "All methods share the terms for nuclear motion: a rigid rotor with B3LYP-D4's unscaled harmonic vibrations, from differences of its forces, with Grimme's free-rotor entropy for modes under about 100 cm⁻¹. Small imaginary wavenumbers, which waters' nearly free turns often give, count as real. The terms include the spin's multiplicity and the symmetry number, which for a complex and its clusters is that of its donors on the nearest ideal polyhedron, halved if it's chiral and its ligand isn't. A linear complex has the whole molecule's, if that is larger. Other forms, conformers and orbital degeneracy aren't counted. Solutes are at 1 mol/L, and water is the pure liquid.", "energies": "Final energies are single points by PySCF, in the def2-TZVPD basis with density fitting, in SMD's continuum of water at 25 °C, with SMD18's radii for Br and I and at least 2 Å for each metal. Elements past Kr have def2's scalar-relativistic core potentials, and there is no other relativity, no spin–orbit coupling and no counterpoise correction. The second continuum is C-PCM, with 1.2 times the van der Waals radii (1.32 Å for H, and at least 2.4 Å for metals) and no surface tensions. The values in a vacuum are on the same structures. There most ions with two or more negative charges don't bind their last electrons, which only the basis holds in.", "water": "With outer waters, a water molecule's chemical potential is the step from (H₂O)₁₂ to (H₂O)₁₃, by the means of about 16 searches of each. Without them, it's that of one molecule in the continuum, at 55.34 mol/L.", "protons": "With outer waters, the proton's chemical potential is calculated, as the step from (H₂O)₁₂ to H⁺(H₂O)₁₂. Without them it isn't calculated: its hydration free energy is −1112.5 kJ/mol, which Tissandier and colleagues derived from measurements (as given by Kelly, Cramer and Truhlar, J. Phys. Chem. B 111, 408).", "properties": "Charges, spins and Wiberg's bond orders are of ωB97M-V's orbitals in SMD, in intrinsic atomic orbitals that are built on the free atoms' Hartree–Fock orbitals. The frontier levels are that calculation's too, where the lowest empty one is often a diffuse state, and the dipole is about the centre of mass.", "tests": "Of 464 species that were searched again with twice the starts, 13 came out over 14 kJ/mol lower with outer waters, which is 2.5 powers of ten in a constant, and 13 as much higher. The largest fall was 25 kJ/mol. Of 925 searches of outer waters on ions that had several, 1 ended over 25 kJ/mol above their middle one, or the lower of two. Such a stray is left out, but wouldn't be noticed in a complex with a ligand, which nearly always has only one. In 189 reactions with no outer waters, ωB97M-V/def2-QZVPPD was 2.9 kJ/mol from the main method on average (4.2% of their free energies' mean size). In 189 reactions with no outer waters, ωB97M-V by Psi4 was 0.9 kJ/mol from the main method on average (1.3% of their free energies' mean size).", "runs": "The runs below include those on rival forms, whose warnings needn't apply to the forms that are used."}, "results": [{"model": "with 12 outer waters", "equation": "[Sr(NH₂OH)(H₂O)₇]²⁺ ⇌ [Sr(NH₂OH)(OH)(H₂O)₆]⁺ + H⁺", "known_error": "Against 183 pKa values of complexes and oxoacids that were measured, or follow from measured constants, ωB97M-V's values with 12 outer waters were 1.6 powers of ten off on average (26% of their mean size), with a mean error of −0.3. The other methods' average misses were: PBE0-D3(BJ) 2.2, r²SCAN-D4 2.6, CCSD(T) 2.1 (on 81). Between like-charged cases that differ only in the ion or the ligand, the 1548 changes were off by 55% of their measured mean size, and 90% of the 1221 of a power of ten or more had the right sign. Within one oxidation state, the 563 changes were off by 80% of their measured mean size, and 85% of the 362 of a power of ten or more had the right sign. The check of ωB97M-V, whose marks were 2 powers of ten, 50% and 85%, was missed. For the 27 with this case's charges, the mean error was −0.4, with a standard deviation of 1.6. For the 4 with this ion, the mean error was +0.3. Too few have this ligand to give an error for those.", "scatter": "Independent searches of one solute's outer waters scatter by about 6 kJ/mol, which here is a standard deviation of about 1.4 in the value.", "pKa": {"ωB97M-V": 14.0, "PBE0-D3(BJ)": 11.8, "r²SCAN-D4": 11.9}, "agreement": "The 3 methods agree in sign, and span 2.2, or 16% of ωB97M-V's value. They share the structures and the model of the water, whose errors aren't in that spread."}, {"model": "with no outer waters", "equation": "[Sr(NH₂OH)(H₂O)₇]²⁺ ⇌ [Sr(NH₂OH)(OH)(H₂O)₆]⁺ + H⁺", "known_error": "Against 184 pKa values of complexes and oxoacids that were measured, or follow from measured constants, ωB97M-V's values with no outer waters were 3.7 powers of ten off on average (61% of their mean size), with a mean error of −1.6. The other methods' average misses were: PBE0-D3(BJ) 3.7, r²SCAN-D4 3.6, LC-ωPBE-D3(BJ) 3.8, CCSD(T) 4.3 (on 98). Between like-charged cases that differ only in the ion or the ligand, the 1583 changes were off by 91% of their measured mean size, and 87% of the 1256 of a power of ten or more had the right sign. Within one oxidation state, the 564 changes were off by 118% of their measured mean size, and 85% of the 363 of a power of ten or more had the right sign. The check of ωB97M-V, whose marks were 2 powers of ten, 50% and 85%, was missed. For the 27 with this case's charges, the mean error was −3.1, with a standard deviation of 2.6. For the 4 with this ion, the mean error was −0.3. Too few have this ligand to give an error for those.", "pKa": {"ωB97M-V": 11.8, "PBE0-D3(BJ)": 14.1, "r²SCAN-D4": 12.4, "LC-ωPBE-D3(BJ)": 14.6}, "agreement": "The 4 methods agree in sign, and span 2.8, or 24% of ωB97M-V's value. They share the structures and the model of the water, whose errors aren't in that spread.", "in_another_continuum": {"ωB97M-V in C-PCM": 11.6}}], "free_energy's_parts_kJ_per_mol": {"ωB97M-V energy in a vacuum": 801.4, "ωB97M-V SMD solvation": 434.9, "the protons' cited hydration": -1112.5, "B3LYP-D4 nuclear motion, with spin and symmetry": -56.6, "total with no outer waters": 67.2, "ωB97M-V change to the model with outer waters": 12.7, "total with 12 outer waters": 79.9}, "species": [{"species": "[Sr(NH₂OH)(H₂O)₇]²⁺", "spin": "singlet", "coordination_number": 8, "shape": "dodecahedral", "bonds_to_the_centre": [{"donor": "amine N of NH₂OH", "B3LYP-D4_lengths_Å": [2.768], "ωB97M-V_bond_orders": [0.06]}, {"donor": "H₂O", "B3LYP-D4_lengths_Å": [2.598, 2.602, 2.604, 2.605, 2.615, 2.624, 2.676], "ωB97M-V_bond_orders": [0.05, 0.05, 0.05, 0.05, 0.05, 0.05, 0.04]}], "ωB97M-V_charges_e": {"Sr": 1.79, "NH₂OH": -0.03, "H₂O, on average": 0.03}, "the_ligands'_movable_protons_are_on": {"O on N": 1}, "most_positive_proton": {"on": "O", "ωB97M-V_charge_e": 0.429, "B3LYP-D4_bond_length_Å": 0.971}, "ωB97M-V_levels_eV": {"highest filled": -10.514, "lowest empty": 0.26}, "ωB97M-V_dipole_D": 8.63, "ωB97M-V_SMD_solvation_energy_kJ_per_mol": -819.5, "B3LYP-D4_zero_point_energy_kJ_per_mol": 539.4, "symmetry_number": 1, "searched": {"relaxations by the learned potential": 528, "constitutions ranked by DFT": 66, "forms that DFT began to relax": 10}, "other_forms": [{"form": "[Sr(NH₂OH)(H₂O)₇]²⁺", "spin": "singlet", "shape": "dodecahedral", "donors": {"O on NH of NH₂OH": 1, "H₂O": 7}, "the_ligands'_movable_protons_are_on": {"O on N, bound to the centre": 1}, "free_energy_above_it_with_no_outer_waters_kJ_per_mol": {"ωB97M-V": 8.8, "PBE0-D3(BJ)": 8.7, "r²SCAN-D4": 7.5, "LC-ωPBE-D3(BJ)": 10.0}}, {"form": "[Sr(NH₂OH)(H₂O)₆]²⁺", "spin": "singlet", "shape": "capped octahedral", "donors": {"amine N of NH₂OH": 1, "H₂O": 6}, "the_ligands'_movable_protons_are_on": {"O on N": 1}, "free_energy_above_it_with_no_outer_waters_kJ_per_mol": {"ωB97M-V": 17.2, "PBE0-D3(BJ)": 15.6, "r²SCAN-D4": 19.0, "LC-ωPBE-D3(BJ)": 15.3}}], "B3LYP-D4_harmonic_wavenumbers_cm⁻¹": "19i 15 30 40 50 62 64 74 77 82 85 88 94 96 106 114 124 130 134 139 143 146 170 173 184 189 190 200 205 208 227 231 236 237 262 280 329 337 345 354 362 363 369 377 391 677 973 1169 1325 1472 1573 1578 1578 1578 1579 1580 1584 1621 3451 3501 3526 3758 3768 3768 3769 3769 3769 3770 3834 3846 3846 3847 3848 3848 3850", "B3LYP-D4_atoms_Å": "Sr 0.000 0.000 0.000; N 0.424 1.897 -1.970; O -0.647 2.063 -2.904; H 0.601 2.829 -1.583; H 1.248 1.673 -2.537; O -2.181 0.220 -1.535; O 2.234 1.252 0.472; O -0.012 0.007 2.624; O 1.717 -1.877 0.604; O -1.245 2.135 0.800; O -1.577 -1.980 0.605; O 0.569 -1.300 -2.184; H -1.337 1.447 -2.571; H -2.992 0.593 -1.152; H -2.475 -0.544 -2.056; H 2.312 2.218 0.486; H 2.871 0.938 1.132; H 0.052 -0.814 3.136; H 0.523 0.649 3.116; H 1.811 -2.705 0.109; H 1.943 -2.103 1.519; H -1.676 2.226 1.664; H -1.701 2.763 0.220; H -1.437 -2.580 1.354; H -2.538 -1.943 0.486; H 0.222 -1.028 -3.048; H 0.622 -2.267 -2.229", "forms_compared_with_outer_waters": {"about": "Each is from its own search, and as DFT left it. Their free energies are by ωB97M-V and the learned potential's vibrations, and are unsure by about 10 kJ/mol. ", "forms": [{"form": "[Sr(NH₂OH)(H₂O)₇]²⁺", "spin": "singlet", "shape": "dodecahedral", "donors": {"amine N of NH₂OH": 1, "H₂O": 7}, "the_ligands'_movable_protons_are_on": {"O on N": 1}, "free_energy_kJ_per_mol": 0}, {"form": "[Sr(NH₂OH)(H₂O)₇]²⁺", "spin": "singlet", "shape": "dodecahedral", "donors": {"O on NH of NH₂OH": 1, "H₂O": 7}, "the_ligands'_movable_protons_are_on": {"O on N, bound to the centre": 1}, "free_energy_kJ_per_mol": 12}]}, "its_clusters_with_outer_waters": [{"hydrogen_bonds_given_to_the_outer_waters": 14, "hydrogen_bonds_taken_from_them": 6, "ωB97M-V_charge_on_them_e": 0.43, "B3LYP-D4_bonds_to_the_centre_Å": {"amine N of NH₂OH": [2.79], "H₂O": [2.62, 2.632, 2.632, 2.634, 2.656, 2.691, 2.74]}, "ωB97M-V_chemical_potential_less_that_with_no_outer_waters_kJ_per_mol": 4.4}], "the_first_cluster's_B3LYP-D4_atoms_Å": "Sr 0.000 0.000 0.000; N 0.515 1.907 -1.970; O -0.681 2.327 -2.645; H 0.921 2.770 -1.600; H 1.159 1.595 -2.704; O -1.974 0.099 -1.897; O 1.910 1.639 0.729; O 0.034 -0.200 2.684; O 1.926 -1.721 0.617; O -1.813 1.738 0.790; O -1.560 -2.083 0.408; O 0.702 -1.295 -2.181; H -1.289 1.555 -2.517; H -2.854 0.233 -1.477; H -2.005 -0.792 -2.304; H 1.660 2.597 0.687; H 2.223 1.485 1.649; H 0.156 -1.095 3.080; H 0.800 0.315 3.023; H 2.576 -1.792 -0.121; H 2.451 -1.657 1.445; H -2.016 1.758 1.748; H -1.727 2.664 0.465; H -1.067 -2.819 0.833; H -2.335 -1.864 0.986; H 1.613 -1.648 -2.189; H 0.092 -2.026 -2.396; O 0.356 -3.837 1.329; H 0.592 -4.719 1.004; H 1.019 -3.206 0.951; O 3.103 -1.669 3.151; H 3.882 -2.187 3.400; H 2.323 -2.128 3.544; O -2.365 0.817 3.333; H -1.448 0.443 3.257; H -2.463 1.121 4.247; O 2.486 0.957 3.319; H 2.803 1.466 4.080; H 2.889 0.057 3.384; O 3.426 -1.580 -1.661; H 4.245 -2.045 -1.887; H 3.659 -0.620 -1.565; O -4.092 0.643 -0.243; H -3.374 1.187 0.167; H -4.827 1.250 -0.417; O -3.698 -1.178 1.859; H -3.306 -0.534 2.488; H -4.031 -0.610 1.131; O 3.741 1.091 -1.259; H 3.144 1.319 -0.504; H 4.620 1.398 -0.992; O -1.379 4.055 -0.595; H -2.002 4.779 -0.757; H -1.280 3.573 -1.449; O 0.635 -2.677 3.759; H 0.232 -3.079 4.542; H 0.470 -3.291 3.003; O 1.154 4.259 0.512; H 1.108 4.725 1.361; H 0.236 4.282 0.155; O -1.735 -2.676 -2.273; H -1.821 -2.640 -1.291; H -2.311 -3.393 -2.577"}, {"species": "[Sr(NH₂OH)(OH)(H₂O)₆]⁺", "spin": "singlet", "coordination_number": 8, "shape": "dodecahedral", "bonds_to_the_centre": [{"donor": "amine N of NH₂OH", "B3LYP-D4_lengths_Å": [2.787], "ωB97M-V_bond_orders": [0.06]}, {"donor": "OH", "B3LYP-D4_lengths_Å": [2.469], "ωB97M-V_bond_orders": [0.07]}, {"donor": "H₂O", "B3LYP-D4_lengths_Å": [2.624, 2.628, 2.644, 2.667, 2.667, 2.686], "ωB97M-V_bond_orders": [0.05, 0.05, 0.05, 0.05, 0.05, 0.04]}], "ωB97M-V_charges_e": {"Sr": 1.78, "NH₂OH": -0.14, "H₂O, on average": 0.02, "OH": -0.79}, "the_ligands'_movable_protons_are_on": {"O on N": 1}, "most_positive_proton": {"on": "O", "ωB97M-V_charge_e": 0.423, "B3LYP-D4_bond_length_Å": 0.969}, "ωB97M-V_levels_eV": {"highest filled": -9.437, "lowest empty": 0.335}, "ωB97M-V_dipole_D": 16.5, "ωB97M-V_SMD_solvation_energy_kJ_per_mol": -384.6, "B3LYP-D4_zero_point_energy_kJ_per_mol": 501.2, "symmetry_number": 1, "searched": {"relaxations by the learned potential": 176, "constitutions ranked by DFT": 28, "forms that DFT began to relax": 9}, "other_forms": [{"form": "[Sr(NH₂O)(H₂O)₇]⁺", "spin": "singlet", "shape": "dodecahedral", "donors": {"O on N of NH₂O": 1, "H₂O": 7}, "free_energy_above_it_with_no_outer_waters_kJ_per_mol": {"ωB97M-V": 14.6, "PBE0-D3(BJ)": 8.0, "r²SCAN-D4": 6.0, "LC-ωPBE-D3(BJ)": 13.4}}, {"form": "[Sr(NH₂O)(H₂O)₆]⁺", "spin": "singlet", "shape": "capped octahedral", "donors": {"O on N of NH₂O": 1, "H₂O": 6}, "free_energy_above_it_with_no_outer_waters_kJ_per_mol": {"ωB97M-V": 22.7, "PBE0-D3(BJ)": 11.4, "r²SCAN-D4": 15.1, "LC-ωPBE-D3(BJ)": 16.4}}], "B3LYP-D4_harmonic_wavenumbers_cm⁻¹": "17i 16 28 43 46 52 57 68 72 80 82 85 90 91 101 105 107 122 139 141 146 159 167 169 172 181 191 205 212 215 217 224 235 239 298 314 325 330 335 340 348 351 362 419 966 1024 1152 1304 1571 1574 1576 1577 1579 1579 1583 1657 2441 3444 3518 3769 3770 3771 3771 3772 3773 3830 3845 3847 3849 3850 3852 3854", "B3LYP-D4_atoms_Å": "Sr 0.000 0.000 0.000; N 2.266 -0.233 1.606; O 1.989 0.396 2.861; H 2.531 -1.199 1.820; H 3.117 0.209 1.244; O -1.040 -0.659 -2.340; O 1.806 -1.440 -1.370; O -1.285 2.195 -0.803; O -0.095 -2.417 1.018; O -2.550 -0.685 0.371; O -0.325 1.137 2.168; O 1.694 1.651 -1.146; H -1.863 -0.298 -2.704; H -0.488 -0.856 -3.111; H 2.090 -1.165 -2.255; H 1.692 -2.401 -1.436; H -1.972 2.549 -0.217; H -1.673 2.237 -1.691; H -0.857 -3.005 0.910; H 0.670 -3.006 1.109; H -3.193 -0.550 -0.342; H -2.987 -0.334 1.163; H 1.021 0.738 2.714; H -1.028 1.019 2.821; H 2.648 1.592 -0.982; H 1.500 2.601 -1.163", "its_clusters_with_outer_waters": [{"hydrogen_bonds_given_to_the_outer_waters": 12, "hydrogen_bonds_taken_from_them": 6, "ωB97M-V_charge_on_them_e": 0.24, "B3LYP-D4_bonds_to_the_centre_Å": {"amine N of NH₂OH": [2.79], "OH": [2.509], "H₂O": [2.652, 2.664, 2.673, 2.677, 2.705, 2.78]}, "ωB97M-V_chemical_potential_less_that_with_no_outer_waters_kJ_per_mol": 10.1}], "the_first_cluster's_B3LYP-D4_atoms_Å": "Sr 0.000 0.000 0.000; N 2.217 0.097 1.691; O 1.911 0.990 2.769; H 2.497 -0.790 2.120; H 3.062 0.470 1.251; O -1.010 0.512 -2.540; O 1.169 -1.739 -1.659; O -1.134 2.397 -0.534; O 0.073 -2.282 1.373; O -2.456 -0.982 -0.189; O -0.583 1.001 2.225; O 1.903 1.357 -1.304; H -1.763 -0.047 -2.822; H -0.302 0.391 -3.203; H 1.311 -1.287 -2.517; H 0.649 -2.560 -1.857; H -1.947 2.564 0.006; H -1.421 2.091 -1.415; H -0.518 -2.975 1.015; H 0.957 -2.699 1.515; H -2.850 -0.959 -1.088; H -3.132 -0.577 0.411; H 0.906 1.125 2.655; H -1.141 1.788 2.275; H 2.831 1.138 -1.046; H 1.786 2.327 -1.172; O 4.406 0.471 -0.604; H 5.096 0.627 -1.266; H 4.227 -0.500 -0.632; O -1.089 -1.094 3.653; H -0.722 -1.720 2.994; H -0.946 -0.207 3.172; O -4.230 0.196 1.509; H -4.117 -0.288 2.374; H -5.163 0.092 1.268; O -3.304 -1.033 -2.848; H -3.316 -1.915 -3.254; H -4.114 -0.598 -3.157; O 1.108 3.932 -0.751; H 0.212 3.524 -0.665; H 1.036 4.556 -1.488; O -0.303 -3.989 -2.072; H -0.806 -3.967 -2.900; H -0.981 -3.937 -1.355; O 3.601 -2.162 -0.580; H 4.114 -2.772 -1.133; H 2.720 -2.066 -1.033; O -3.754 -1.132 3.797; H -2.755 -1.192 3.759; H -4.067 -2.048 3.750; O -1.963 -3.637 0.067; H -2.307 -2.708 0.013; H -2.696 -4.190 0.374; O 2.624 -3.210 1.768; H 2.746 -4.171 1.796; H 3.063 -2.915 0.933; O 1.495 0.155 -3.694; H 1.777 0.737 -2.943; H 2.078 0.354 -4.440; O -3.229 2.740 1.161; H -3.962 3.314 0.892; H -3.637 1.855 1.323"}], "run_times": ["a search by a learned potential (OrbMol-v2, with a cheap continuum), with single points by B3LYP-D4 in C-PCM water in PySCF, 2 runs (3 to 30 atoms): 18 to 555 s each on 8 vCPUs (AMD EPYC).", "relaxation of the likeliest forms by B3LYP-D4 in C-PCM water, in PySCF, 4 runs (24 to 30 atoms): 190 to 2,149 s each on 8 vCPUs (AMD EPYC, Intel Xeon).", "a search by a learned potential (OrbMol-v2, with a cheap continuum), with single points and forces by B3LYP-D4 in C-PCM water in PySCF, 3 runs (29 to 30 atoms): 701 to 956 s each on 8 vCPUs (AMD EPYC).", "relaxation of the likeliest forms by B3LYP-D4 in C-PCM water, in PySCF (3 atoms): 17 s on 4 vCPUs (AMD EPYC).", "vibrations by B3LYP-D4 in C-PCM water, in PySCF (3 atoms): 5 s on 4 vCPUs (AMD EPYC).", "def2-TZVPD single points in PySCF, in four functionals in SMD water, and in ωB97M-V also in C-PCM and a vacuum, 11 runs (3 to 30 atoms): 11 to 1,066 s each on 4 vCPUs (AMD EPYC).", "vibrations by B3LYP-D4 in C-PCM water, in PySCF, 7 runs (23 to 27 atoms): 460 to 1,401 s each on 16 vCPUs (AMD EPYC, Intel Xeon).", "a search of outer waters by a learned potential (OrbMol-v2, with a cheap continuum), 3 runs (62 to 63 atoms): 1,041 to 1,267 s each on 32 vCPUs (AMD EPYC, Intel Xeon).", "relaxation with outer waters by B3LYP-D4 in C-PCM water, in PySCF, 3 runs (62 to 63 atoms): 666 to 1,203 s each on 16 vCPUs (AMD EPYC).", "def2-TZVPD single points in PySCF, in three functionals in SMD water, 3 runs (62 to 63 atoms): 866 to 1,201 s each on 32 vCPUs (AMD EPYC).", "vibrations with outer waters by B3LYP-D4 in C-PCM water, in PySCF, 6 runs (62 to 63 atoms): 1,860 to 2,839 s each on 32 vCPUs (AMD EPYC, Intel Xeon)."]}